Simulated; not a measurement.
{"formula": "BaLa2Sc2O7", "space_group": "P4_2/mnm", "property": "Bader charges", "method": {"name": "r²SCAN, with Bader's analysis of the density", "program": "our DFT code", "known_error": "In our tests on over 100 crystals, our DFT code's and VASP's mean charges of an element differed by 0.01 e in the median, and by about 0.3 e at most, in perchlorates, where our DFT code's match a calculation with all the electrons."}, "notes": ["A Bader charge is not an oxidation state: in a salt it's usually smaller, and in an alloy it also counts how the atoms share the space.", "Our own script averages the atoms' charges, and gives any maximum of the density on a bond between two like atoms of a non-metal or metalloid to those atoms.", "The remaining notes are on the crystal's structure and ground state.", "The gap in r²SCAN is typically 20 to 30% too narrow, by our tests."], "values": {"mean_charges_e": {"Ba": 1.55, "La": 2.1, "Sc": 2.06, "O": -1.41}, "mean_basin_volumes_Å3": {"Ba": 22.7, "La": 18.7, "Sc": 8.2, "O": 14.1}}, "structure": {"cell": {"a": 5.824, "c": 20.665}, "sites": [["Ba", "4f", 0.2417, 0.2417, 0], ["La", "8j", 0.23, 0.23, 0.1836], ["Sc", "8j", 0.2443, 0.2443, 0.4007], ["O", "4e", 0, 0, 0.0941], ["O", "4e", 0, 0, 0.3759], ["O", "4g", 0.2814, 0.7186, 0], ["O", "8h", 0, 0.5, 0.11], ["O", "8j", 0.305, 0.305, 0.2921]], "relaxed_in": "r²SCAN", "starting_structure": "a calculated one from the Materials Project"}, "ground_state": {"method": "r²SCAN", "program": "our DFT code", "energy_above_hull_meV_per_atom": 0, "magnetic_order": "none"}, "run_times": {"this_property": ["Our DFT code, r²SCAN single point with Bader charges (48 atoms, 64 k-points): 28 s on 16 vCPUs (AMD EPYC)."]}}